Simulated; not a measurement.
{"formula": "Co3V2O8", "space_group": "Cmc2_1", "property": "band gap", "method": {"name": "HSE06, without phonons or spin–orbit coupling", "program": "dft", "known_error": "In our tests on 44 magnetic insulators of 3d metals, HSE06 missed the measured gap, mostly an edge of absorption, by 0.7 eV on average, and was usually too wide."}, "notes": ["The least direct gap is taken within one spin.", "HSE06's band edges were sought on its k-mesh, at points where the ground state's bands lie at or near their edges, and where its own levels pointed to a narrower gap. So a place that symmetry doesn't fix is usually taken from those bands, and is only rough.", "Excitations within a partly filled d shell can absorb light far below this gap.", "Coordinates of k are in the reciprocal axes of the conventional cell.", "The remaining notes are on the crystal's structure and ground state.", "The crystal's structure is within 0.1 Å of space group Cmce.", "r²SCAN+U can choose the wrong magnetic order, or give one to a crystal that really has none.", "With a U, an order of the d orbitals can distort a crystal far more than it really does."], "values": {"band_gap_eV": 3.31, "gap_type": "indirect, but nearly direct", "valence_top_at": "near k = (0, 0.78, 0)", "conduction_bottom_at": "Γ", "least_direct_gap_eV": 3.34, "least_direct_gap_at": "Γ", "sizes_of_the_largest_moments_within_atomic_spheres_μB": {"Co": 2.61}}, "structure": {"cell": {"a": 6.023, "b": 11.518, "c": 8.294}, "sites": [["Co", "4a", 0, 0.2482, 0], ["Co", "8b", 0.2496, 0.3834, 0.2484], ["V", "4a", 0, 0.1273, 0.3815], ["V", "4a", 0, 0.3725, 0.6189], ["O", "4a", 0, 0.0003, 0.7745], ["O", "4a", 0, 0.2484, 0.247], ["O", "4a", 0, 0.2502, 0.7521], ["O", "4a", 0, 0.4983, 0.7294], ["O", "8b", 0.23, 0.3687, 0.4995], ["O", "8b", 0.2305, 0.1333, 0.5004]], "relaxed_in": "r²SCAN+U (U = 2.3 eV on Co and 1 eV on V)", "starting_structure": "a measured one from the Crystallography Open Database"}, "ground_state": {"method": "r²SCAN+U", "program": "dft", "energy_above_hull_meV_per_atom": 0, "band_gap_eV": 2.43, "magnetic_order": "ferromagnetic"}, "notes_on_the_results": {"notes": ["Both edges belong to the minority spin.", "The remaining notes are on the crystal's structure and ground state.", "The crystal's relaxation began in space group Cmce with 26 atoms in the primitive cell, and didn't keep that symmetry."]}, "run_times": {"this_property": ["HSE06 single point with band energies (26 atoms, 32 k-points, bands at 2 k-points, spin-polarised): 3.8 min on 16 vCPUs (AMD EPYC)."]}}